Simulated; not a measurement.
{"formula": "Tb3SbO7", "space_group": "Cmcm", "property": "band gap", "method": {"name": "HSE06, without phonons or spin–orbit coupling, but for the values that name the coupling", "program": "our DFT code"}, "notes": ["Real 4f levels can lie within the gap, and absorb light below it.", "Coordinates of k are in the reciprocal axes of the conventional cell.", "The remaining notes are on the crystal's structure and ground state.", "Tb is calculated as trivalent, with its 4f electrons held in the core, so their moment and levels are left out. Its PAW file is pslibrary's, regenerated with an added f projector that was set by agreement with VASP.", "The ground state's values with spin–orbit coupling are our DFT code's without it, plus the changes that VASP finds in r²SCAN, since our DFT code can't add it with our PAW files that hold 4f electrons in the core."], "caution": "The crystal's structure or ground state is in some doubt; see the notes after the results.", "values": {"band_gap_eV": 4.68, "gap_type": "indirect", "valence_top_at": "zone-boundary point k = (0, 1, 0)", "conduction_bottom_at": "Γ", "least_direct_gap_eV": 4.99, "least_direct_gap_at": "Γ", "band_gap_with_spin_orbit_eV": 4.67, "least_direct_gap_with_spin_orbit_eV": 4.99}, "structure": {"cell": {"a": 7.447, "b": 10.536, "c": 7.49}, "sites": [["Tb", "4a", 0, 0, 0], ["Tb", "8g", 0.2338, 0.2663, 0.25], ["Sb", "4b", 0, 0.5, 0], ["O", "4c", 0, 0.1365, 0.25], ["O", "4c", 0, 0.4324, 0.25], ["O", "4c", 0, 0.8701, 0.25], ["O", "16h", 0.1955, 0.3759, 0.5299]], "relaxed_in": "r²SCAN", "starting_structure": "a calculated one from the Materials Project"}, "ground_state": {"method": "r²SCAN", "program": "our DFT code", "energy_above_hull_meV_per_atom": 0, "band_gap_eV": 3.67, "band_gap_with_spin_orbit_eV": 3.67, "magnetic_order_without_4f_moments": "none"}, "notes_on_the_results": {"notes": ["The gap with spin–orbit coupling is HSE06's, less the 0.01 eV that the coupling takes from the gap in VASP's r²SCAN on this structure. That is only an estimate. The least direct gap with it is estimated in the same way. The coupling can't be added in our DFT code, since our PAW files with 4f electrons in the core are only scalar-relativistic.", "The remaining notes are on the crystal's structure and ground state.", "Learned potentials relaxed some other structures of this formula and put them higher, and DFT didn't calculate them, so one may still be lower.", "Tb's filled 4f level can really lie above the anions' bands, and narrow the gap greatly. Tb₂O₃'s measured optical gap is 3.8 eV (quoted by Gillen et al., arXiv:1208.0503), while in our test HSE06 gave 5.1 with Tb's 4f shell frozen."], "on_the_method": {"known_error": "In our tests on crystals other than halides to which it gave 4 to 6 eV, HSE06 missed 14 measured band gaps by 0.4 eV on average, nearly always too narrow, and 28 edges of absorption by as much, either way."}}, "run_times": {"this_property": ["Our DFT code, HSE06 single point with band energies (22 atoms, 3×3×3 k-mesh, bands at 5 k-points): 2.3 min on 16 vCPUs (AMD EPYC)."]}}